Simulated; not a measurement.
{"formula": "Hg2Mo2O7", "space_group": "P2/c", "property": "band gap", "method": {"name": "HSE06, without phonons or spin–orbit coupling, but for the values that name the coupling", "program": "dft", "known_error": "In our tests on 25 oxides of early transition metals to which it gave 2 to 4 eV, HSE06 missed the measured gap, mostly an edge of absorption, by 0.4 eV on average, and was usually too wide."}, "notes": ["HSE06's band edges were sought on its k-mesh, at points where the ground state's bands lie at or near their edges, and where its own levels pointed to a narrower gap. So a place that symmetry doesn't fix is usually taken from those bands, and is only rough.", "The change that spin–orbit coupling makes to the gap is from HSE06 made self-consistent with it.", "Coordinates of k are in the reciprocal axes of the conventional cell."], "values": {"band_gap_eV": 3.17, "gap_type": "indirect", "valence_top_at": "zone-boundary point k = (0, 0.5, 0)", "conduction_bottom_at": "near k = (0.33, 0, −0.17)", "least_direct_gap_eV": 3.36, "least_direct_gap_at": "zone-boundary point k = (0.5, 0.5, 0)", "band_gap_with_spin_orbit_eV": 3.17, "least_direct_gap_with_spin_orbit_eV": 3.36}, "structure": {"cell": {"a": 6.028, "b": 3.982, "c": 14.442, "beta": 104.71}, "sites": [["Hg", "4g", 0.1447, 0.1638, 0.0635], ["Mo", "4g", 0.3109, 0.4717, 0.8158], ["O", "2e", 0, 0.4501, 0.25], ["O", "4g", 0.294, 0.467, 0.4312], ["O", "4g", 0.3099, 0.0363, 0.8042], ["O", "4g", 0.3656, 0.4604, 0.1688]], "relaxed_in": "r²SCAN", "starting_structure": "a calculated one from the Materials Project"}, "ground_state": {"method": "r²SCAN", "program": "dft", "energy_above_hull_meV_per_atom": 0, "band_gap_eV": 2.52, "band_gap_with_spin_orbit_eV": 2.52, "magnetic_order": "none"}, "run_times": {"this_property": ["HSE06 single point with band energies, 2 runs (22 atoms): 14 s (15 k-points, bands at 3 k-points) and 65 s (32 k-points, bands at 8 k-points) on 16 vCPUs.", "HSE06+SOC single point with band energies (22 atoms, 15 k-points, bands at 3 k-points): 75 s on 32 vCPUs (AMD EPYC).", "Together these used 61 vCPU-minutes."]}}